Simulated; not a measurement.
{"property": "formation energy and charge levels of a defect in a 2D semiconductor or insulator", "host": "monolayer phosphorene (black phosphorus)", "formula": "P", "defect": "an adatom of Cl", "symbol": "Cl_ad", "series": ["Adatoms on monolayer phosphorene, with what is put in changing", "Monolayers with Cl as an adatom, with the host changing"], "method": "Plane-wave PAW DFT in our DFT code, on a free-standing monolayer that repeats only in its plane, with no symmetry and no vibrations. r²SCAN+rVV10 made 81 rough relaxations in a cell of 48 sites at one k-point, from different sites, remade bonds, random moves and net spins, and from the lowest neutral shapes among 120 relaxations in the learned potential PET-MAD and in another. r²SCAN+rVV10 relaxed the lowest few at each charge in the main cell of 144 sites at Γ, and HSE06, which has no dispersion here, relaxed the lowest few of those, and each charge's shape at the next. r²SCAN+rVV10 also tried HSE06's lowest. rev-vdW-DF2 relaxed only r²SCAN+rVV10's lowest, or failing that HSE06's. Each of these three functionals has its own lattice, which is held. Forces were brought under 0.025 eV/Å. The charges from −2 to +2 were tried. The screened hybrid is a single point on HSE06's structure. It is r²SCAN with a share of exact exchange that follows the sheet's calculated screening, from 7% at short range to 100% at long range. Spin–orbit coupling is only in the values that name it, which are single points with any moment along the normal. Each listed charge's lowest state in the main cell was tested by our DFT code's search for lower electronic states. A charged cell is corrected to a lone defect by our own form of the dielectric-slab correction (after Komsa and others, Phys. Rev. X 4, 031044), with r²SCAN+rVV10's static polarisabilities and the far atoms' potentials.", "lab_check_and_known_error": "This kind missed its lab check for levels, sites and ionisation energies, and passed it for the type of doping. The levels were measured by tunnelling in Mo and W dichalcogenides on substrates, while these sheets are free, and are themselves uncertain by 0.1 to 0.35 eV. With spin–orbit shifts added, HSE06's one-electron levels missed 21 measured depths by 0.30 eV on average (14% of the gap, against a mark of 10%), mostly by being shallower, and ordered 87% of clearly different pairs rightly. Its charge transition levels missed 12 by 0.29 eV (15%), the screened hybrid's by 0.27 (14%), and both ordered only 55% rightly. HSE06 had the measured type of doping in 24 of 26 cases, and the site, shape or spin in 10 of 14, some of them measured on thicker crystals, and two hosts' ionisation energies missed by 3% on average. Before doubtful measurements were set aside those were 25 of 29, 10 of 15 and, for three hosts, 6%. No formation energy was checked against a measurement. In r²SCAN+rVV10, and mostly in Mo and W dichalcogenides, a cell about twice as large moved formation energies and levels by 0.02 eV on average (under 1% of the mean energy or gap), though a shallow carrier's can move by 0.2. In that functional VASP repeated 49 formation energies to 0.02 eV on average (0.7% of their mean size), and 99 levels to under 0.01 eV (0.3% of the gap). In 59 cases from across this kind, a search with three times the starts found an HSE06 state that was over 0.1 eV lower (4% of a typical gap) at 10 of 195 charges, by up to 0.85 eV, though at none in a Mo or W dichalcogenide.", "definitions": "A defect counts as named while its guests stay near their sites and no other atom leaves its own by most of a bond. Other defects of the same atoms, such as swaps, weren't searched in full. Charge transition levels are thermodynamic, between the lowest shapes and spins found at each charge, and include the weakly screened energy of charging a sheet in vacuum. Of the band gaps, only the screened hybrid's and G₀W₀'s have that energy too, so a level just beyond another method's edge (a negative depth) can be inside a free sheet's gap. The screened hybrid's depths can be a few tenths of an eV too large, as its gap is mostly wider than G₀W₀'s and lacks spin–orbit coupling. A substrate or a dielectric would narrow the gap, and make donors and acceptors shallower. A carrier spreads over the cell if its mean weight on the outer half of the atoms is over 60% of that on all. A charge that is only such a carrier isn't counted, and a method that doesn't hold a charge has no value for its levels. A defect that is positive at mid-gap acts as a donor, and one that is negative as an acceptor, while a neutral one may still be a deep trap. There two charges are given where a level lies within 0.1 eV, and a neutral defect's spread carrier counts as given up. The screening length is 2π times the in-plane polarisability. One-electron levels are Kohn–Sham eigenvalues above that method's valence band, aligned by the far atoms with no charge correction. They're among the ten bands on either side of the last filled one, less those that spread over the cell. Without spin or spin–orbit coupling each holds two electrons. HSE06's solid reservoirs have r²SCAN+rVV10's cells, which are scaled to its own minimum unless they hold layers, chains or molecules. In a limit that is rich in one of the host's elements, the monolayer sets the other's, and no further compound is considered. A method in which the monolayer is unstable against its elements has no such limits. Heights count from the bent sheet, and nearest atoms are in Å from the defect's middle, with z along the normal. Moments are Hirshfeld's. A small v is a vacancy.", "notes": ["At the charge +2, r²SCAN+rVV10 didn't hold a further hole at the defect.", "At the charge -2, r²SCAN+rVV10 didn't hold a further electron at the defect."], "host_values": {"lattice_constants_Å": {"HSE06": [3.284, 4.583], "r²SCAN+rVV10": [3.288, 4.587], "rev-vdW-DF2": [3.309, 4.541]}, "bonds_in_HSE06_Å": {"P–P": [2.2, 2.23]}, "band_gap_eV": {"HSE06": 1.6, "screened hybrid": 2.15, "r²SCAN+rVV10": 1.03, "rev-vdW-DF2": 0.78, "r²SCAN+rVV10 with spin–orbit coupling": 1.03, "G₀W₀ from r²SCAN, on HSE06's structure": 2.18}, "valence_band_from_the_vacuum_eV": {"HSE06": -5.46, "screened hybrid": -5.76, "r²SCAN+rVV10": -5.2, "rev-vdW-DF2": -5.16, "r²SCAN+rVV10 with spin–orbit coupling": -5.2}, "static_screening_length_in_r²SCAN+rVV10_Å": 32.4}, "formation_energy_when_neutral_eV": {"from Cl₂ gas": {"HSE06": -0.05, "r²SCAN+rVV10": -0.35, "rev-vdW-DF2": -0.39}}, "energy_released_as_the_free_neutral_atom_joins_the_sheet_eV": {"HSE06": 1.35, "r²SCAN+rVV10": 1.66, "rev-vdW-DF2": 1.81}, "charge_with_the_Fermi_level_at_mid_gap": {"HSE06": "0", "screened hybrid": "0", "r²SCAN+rVV10": "0", "rev-vdW-DF2": "0"}, "charges_stable_within_the_gap": {"HSE06": [1, 0, -1], "screened hybrid": [1, 0, -1]}, "charge_transition_levels": [{"transition": "(+1/0)", "from_the_vacuum_eV": {"HSE06": -5.19, "screened hybrid": -5.27, "r²SCAN+rVV10": -5.25, "rev-vdW-DF2": -5.35, "r²SCAN+rVV10 with spin–orbit coupling": -5.25}, "above_the_valence_band_eV": {"HSE06": 0.27, "screened hybrid": 0.49, "r²SCAN+rVV10": -0.06, "rev-vdW-DF2": -0.2, "r²SCAN+rVV10 with spin–orbit coupling": -0.06}, "below_the_conduction_band_eV": {"HSE06": 1.33, "screened hybrid": 1.66, "r²SCAN+rVV10": 1.09, "rev-vdW-DF2": 0.98, "r²SCAN+rVV10 with spin–orbit coupling": 1.09}}, {"transition": "(0/-1)", "from_the_vacuum_eV": {"HSE06": -4.31, "screened hybrid": -4.32, "r²SCAN+rVV10": -4.34, "rev-vdW-DF2": -4.48, "r²SCAN+rVV10 with spin–orbit coupling": -4.34}, "above_the_valence_band_eV": {"HSE06": 1.15, "screened hybrid": 1.43, "r²SCAN+rVV10": 0.86, "rev-vdW-DF2": 0.68, "r²SCAN+rVV10 with spin–orbit coupling": 0.86}, "below_the_conduction_band_eV": {"HSE06": 0.45, "screened hybrid": 0.72, "r²SCAN+rVV10": 0.17, "rev-vdW-DF2": 0.11, "r²SCAN+rVV10 with spin–orbit coupling": 0.17}}], "agreement_of_the_methods": "HSE06, r²SCAN+rVV10 and rev-vdW-DF2 agree on the sign of the formation energy from the elements, and span 0.34 eV, or 87% of the largest. HSE06, screened hybrid, r²SCAN+rVV10 and rev-vdW-DF2 agree on its charge at mid-gap. From the vacuum, the 4 functionals' (+1/0) levels span 0.16 eV, or 10% of HSE06's gap. From the vacuum, the 4 functionals' (0/-1) levels span 0.17 eV, or 11% of HSE06's gap.", "states": [{"charge": 1, "method": "HSE06", "net_spin_μB": 0, "structure": "One Cl lies 1.74 Å beyond the sheet's outer plane of atoms, in line with a site of P on the sheet's far side along the normal, with 1 P at 2.02 Å.", "Bader_charges_e": ["Cl -0.55"], "one_electron_levels_in_the_gap_eV": {"HSE06": ["1.29: empty, 89% on P, 11% on Cl", "1.47: empty, 98% on P"], "r²SCAN+rVV10 with spin–orbit coupling": ["0.76 (×2): empty", "0.98 (×2): empty"]}, "charge_correction_eV": 0.62, "nearest_atoms": ["Cl 0.00 0.00 2.88", "P 0.00 0.86 1.05", "P 1.74 2.19 1.14", "P -1.75 2.19 1.14", "P 1.66 -2.62 1.15", "P -1.66 -2.62 1.15"]}, {"charge": 0, "method": "HSE06", "net_spin_μB": 1, "structure": "One Cl lies 2.29 Å beyond the sheet's outer plane of atoms, in line with a site of P along the normal, with 1 P at 2.19 Å.", "largest_moments_μB": ["P 0.29", "P 0.24", "Cl 0.21"], "Bader_charges_e": ["Cl -0.48"], "one_electron_levels_in_the_gap_eV": {"HSE06": ["0.10: up, filled, 91% on P, 9% on Cl", "1.15: down, empty, 85% on P, 15% on Cl"], "r²SCAN+rVV10 with spin–orbit coupling": ["0.08: filled", "0.64: empty"]}, "nearest_atoms": ["Cl 0.00 0.00 3.39", "P 0.00 0.16 1.20", "P 1.68 1.61 1.16", "P -1.68 1.61 1.16", "P 3.30 0.10 1.10", "P -3.30 0.10 1.10"]}, {"charge": -1, "method": "HSE06", "net_spin_μB": 0, "structure": "One Cl lies 2.56 Å beyond the sheet's outer plane of atoms, leaning from its nearest atom, with 1 P at 2.51 Å.", "Bader_charges_e": ["Cl -0.65"], "one_electron_levels_in_the_gap_eV": {"HSE06": ["0.42: filled, 80% on P, 20% on Cl"], "r²SCAN+rVV10 with spin–orbit coupling": ["0.38 (×2): filled"]}, "charge_correction_eV": 0.71, "nearest_atoms": ["Cl 0.00 0.00 3.68", "P -0.01 -0.62 1.25", "P 1.63 0.88 1.16", "P -1.65 0.88 1.16", "P 3.28 -0.60 1.12", "P -3.29 -0.60 1.12"]}], "lowest_neutral_shapes_of_the_search": [{"method": "r²SCAN+rVV10, roughly, in the small cell", "above_the_lowest_eV": 0.0, "net_spin_μB": 1, "structure": "One Cl lies 2.28 Å beyond the sheet's outer plane of atoms, in line with a site of P along the normal, with 1 P at 2.20 Å."}, {"method": "r²SCAN+rVV10, roughly, in the small cell", "above_the_lowest_eV": 1.21, "net_spin_μB": 1, "structure": "One P lies 0.63 Å outwards and 0.71 Å sideways from a site of P, with 1 Cl at 2.08 Å and 2 P at 2.21 and 2.23 Å. From it, that site's other neighbours are 1 P at 3.15 Å. One P lies 0.81 Å inwards and 0.73 Å sideways from a site of P, with 3 P at 2.21 (×2) and 2.25 Å. From it, that site's other neighbours are 1 P at 3.13 Å. One Cl lies 2.25 Å outwards and 0.72 Å sideways from a site of P, with 1 P at 2.08 Å. Those two sites are 2.25 Å apart. The sheet bends by 0.2 Å across the cell."}], "run_times": ["r²SCAN+rVV10 single point in our DFT code (48 atoms): 12 s on 4 vCPUs (AMD EPYC).", "r²SCAN+rVV10 rough relaxations of the search, up to eight in turn, in our DFT code, 16 runs (49 atoms): 68 to 1,978 s each on 4 vCPUs (AMD EPYC, Intel Xeon).", "relaxations with a learned potential, and not DFT (49 atoms): 10 s on one shared H100.", "relaxations with the learned potential PET-MAD, and not DFT (49 atoms): 115 s on 16 vCPUs (AMD EPYC).", "r²SCAN+rVV10 single point in our DFT code, 5 runs (144 to 145 atoms): 32 to 124 s each on 16 vCPUs (AMD EPYC).", "r²SCAN+rVV10 relaxation in our DFT code, 9 runs (145 atoms): 138 to 1,143 s each on 16 vCPUs (AMD EPYC, AMD EPYC 9755, Intel Xeon).", "HSE06 single point in our DFT code (144 atoms): 13 s on one H200.", "HSE06 relaxation in our DFT code, 7 runs (145 atoms): 13 to 33 s each on one H200.", "HSE06 search for a lower electronic state in our DFT code, 3 runs (145 atoms): 24 to 33 s each on one H200.", "r²SCAN+rVV10 search for a lower electronic state in our DFT code, 3 runs (145 atoms): 166 to 257 s each on 16 vCPUs (AMD EPYC, Intel Xeon).", "screened hybrid single point in our DFT code (144 atoms): 35 s on one H200.", "screened hybrid single point with a search for a lower electronic state in our DFT code, 3 runs (145 atoms): 37 to 84 s each on one H200.", "rev-vdW-DF2 single point in our DFT code (144 atoms): 20 s on 16 vCPUs (AMD EPYC).", "rev-vdW-DF2 relaxation with a search for a lower electronic state in our DFT code, 3 runs (145 atoms): 124 to 260 s each on 16 vCPUs (AMD EPYC).", "r²SCAN+rVV10 spin–orbit single point in our DFT code (144 atoms): 10 s on one H100.", "r²SCAN+rVV10 spin–orbit single point with a search for a lower electronic state in our DFT code, 3 runs (145 atoms): 14 to 26 s each on one H200."]}